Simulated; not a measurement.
{"formula": "Ag2MgGeO4", "space_group": "I-4", "property": "point defect", "of": {"defect": "Ag vacancy", "site": ["Ag", "2c", 0, 0.5, 0.25]}, "method": {"name": "r²SCAN supercell at one k-point, searched from several starting structures in PBEsol, corrected for its size, and set against HSE06's band edges", "program": "VASP 6.6.1, with our DFT code for the band edges and the permittivity, and pydefect 0.10.1 for the correction", "known_error": "This sort of defect wasn't checked systematically, but donors' levels deeper than 0.1 eV were 0.4 eV from measured ones on average, and anion vacancies' 0.6 eV, and localised holes were up to 0.8 eV too deep; formation energies were 0.5 eV off for Schottky and Frenkel pairs, nearly all in halides, and a like calculation of neutral oxygen vacancies was 0.8 eV off."}, "notes": ["Charges from +1 to −1 were calculated, in a supercell of 64 atoms whose images lie 10.1 Å apart. There, at one mean-value k-point, away from Γ, VASP relaxed nine defect structures with PBEsol, and then, with r²SCAN, the best at each charge that the defect held. A relaxation stops, often at its first step in the second functional, once it is predicted to gain under 4 meV more in the first or 8 meV in the second, and that gain is counted. One that runs out of steps may have up to 50 meV left. The size correction (after Kumagai and Oba) uses a static permittivity of 8.4 to 12.4 by axis. Of two sites it is on the one that is lowest at a charge of −1, by 0.15 eV in PBEsol. Its other charges were started only there, and on another site its levels may differ.", "The remaining notes are on the crystal's structure and ground state.", "r²SCAN puts Cu's and Ag's filled d levels too high, so such a compound's gap is typically 0.8 to 1.5 eV too narrow, and can close."], "caution": "Some of these results are doubtful; see the notes after them.", "structure": {"cell": {"a": 5.054, "c": 8.599}, "sites": [["Ag", "2a", 0, 0, 0], ["Ag", "2c", 0, 0.5, 0.25], ["Mg", "2b", 0, 0, 0.5], ["Ge", "2d", 0, 0.5, 0.75], ["O", "8g", 0.1624, 0.2665, 0.6324]], "relaxed_in": "r²SCAN", "starting_structure": "a calculated one from the Alexandria database"}, "values": {"host_band_gap_eV": 1.98, "stable_charges": [0, -1], "further_charges_may_be_stable": true, "transition_levels": [{"charges": "0/-1", "above_valence_band_eV": 1.03, "below_conduction_band_eV": 0.95, "kind": "hole localised at the defect"}], "formation_energy_with_fermi_level_at_valence_band_top_eV": {"0": 1.1, "-1": 2.13}, "formation_energy_with_fermi_level_in_mid_gap_eV": 1.1, "growth_for_these_energies": {"chemical_potentials_from_elements_at_0_K_eV": {"Ag": -0.06}, "in_equilibrium_with": ["the phases into which the crystal would decompose, in its place", "solid Ag₄GeO₄ (structure by analogy)", "solid Mg₂GeO₄ from the Materials Project", "solid Ag₅GeO₄ from the Materials Project", "solid MgGeO₃ from the Materials Project"]}, "unpaired_electrons": {"0": 1, "-1": 0}, "capture_of_a_carrier": {"charge_before": 0, "captures": "electron", "zero_phonon_line_eV": 0.95, "relaxation_energy_eV": 0.72, "mean_phonon_energy_meV": 56, "huang_rhys_factor": 12.9, "classical_barrier_to_nonradiative_capture_eV": 0.02, "emission_peak_if_radiative_eV": null, "emission_width_at_300_K_eV": null}}, "ground_state": {"method": "r²SCAN", "program": "our DFT code", "energy_above_hull_meV_per_atom": 42, "magnetic_order": "none"}, "notes_on_the_results": {"notes": ["Aligned by the mean electrostatic potential, HSE06's valence-band top lies 0.87 eV below r²SCAN's, and its conduction-band bottom 0.34 eV above r²SCAN's, whose gap is 0.78 eV with the supercell's settings. Unless it is said below, a deep level stays put while those edges move, so its depth changes by that edge's shift.", "At the level (0/−1) the hole is localised on a single Ag (one with 4 O neighbours). Its energy is taken from the orbital that it empties, in the distorted cell with that orbital filled, since r²SCAN would spread it out, and moves with the valence-band top from r²SCAN to HSE06. It isn't known whether the defect can turn positive, since no starting structure put a second hole into the first one's distortion.", "At a charge of −1, its 4 nearest O (at first 2.40 Å away) move about 0.1 Å outwards. At a charge of 0 the defect has the localised hole. 68% of its orbital is on one Ag, with 14% in all on two O nearby. The Ag's 4 bonds to O, of 2.28 to 2.45 Å, shorten by between 0.03 and 0.21 Å.", "By these energies the crystal can't form from O₂ at 1000 K and 1 bar (−1.10 eV for O), so, of the growths that its competing phases allow, the one that needs the least of that gas is taken, whether or not it is the best. These energies put the crystal 42 meV per atom above its competing phases of other formulas, so it is taken as level with them, which narrows the chemical potentials' range or fixes them.", "At a charge of 0 the defect can capture an electron from the conduction-band bottom, which frees 0.95 eV. The atoms then move, by 3.7 amu^½ Å in mass-weighted distance, and give 0.72 eV to phonons, so the emission peaks at 0.23 eV. Of that relaxation, 0.25 eV is the correction for the cell's size, mostly for the ions' polarisation beyond it. The motion and its forces are only those within the cell. By the forces that set off that motion, the phonons' mean energy is 56 meV, and so the Huang–Rhys factor is 13. That makes the band 0.48 eV wide at half its height in the cold, and 0.53 eV at 300 K. The two states' parabolas cross 0.02 eV up, which is the classical barrier to capture without light. Any error in HSE06's gap passes into these energies. Stiff modes rule the phonons' mean energy, so the Huang–Rhys factor is a lower bound. By these energies so much of what the capture frees goes to phonons that it would hardly give light, so its peak and width are only for information. In our tests in GaN, this method's emission peaks were 0.15 to 0.9 eV too low.", "By this method a hole also traps itself in the perfect crystal, by 0.56 eV, so no more than the rest of its depth binds it to the defect.", "With the Fermi level at the valence-band top, the formation energy is 3.40 eV at a charge of +1. By these runs that charge is never stable, and in a larger cell the defect may not keep it."]}, "run_times": {"this_property": ["Our DFT code, r²SCAN single point (8 atoms, 75 k-points): 3 s on 4 vCPUs (AMD EPYC 9R05).", "Our DFT code, HSE06 single point with band energies (8 atoms, 128 k-points, bands at 1 k-point): 35 s on 16 vCPUs (Intel Xeon).", "Our DFT code, r²SCAN single point with band energies (8 atoms, 6×6×6 k-mesh, bands at 4 k-points): 6 s on 4 vCPUs (Intel Xeon 6975P-C).", "Our DFT code, r²SCAN DFPT Γ-point phonons, permittivity and Born charges with their ground state (8 atoms, 6×6×6 k-mesh, further k-points of its own for the field's response): 1.9 min on 4 vCPUs (AMD EPYC 9R45).", "pydefect, finite-size charge corrections, 14 runs: 2 to 4 s each on 4 vCPUs, summing to 35 s.", "Its runs, timed or not, include those on the perfect crystal, and any on an element, but not those behind its hull of competing phases."]}}